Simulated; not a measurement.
{"formula": "TaSbO4", "space_group": "P-1", "property": "spin–orbit splittings at the band edges", "method": {"name": "r²SCAN with spin–orbit coupling", "program": "dft", "known_error": "In our tests on 11 semiconductors with no atom heavier than tellurium, r²SCAN's split-off energies were typically 5% under the measured ones (in Carrier and Wei, arXiv:cond-mat/0403409), while its gaps are usually too narrow, and its spin splittings have had only one test against measurement (Sakano et al., arXiv:1205.3005)."}, "notes": ["The bands, and so the gap, were made self-consistent with spin–orbit coupling, with no atom moved.", "The crystal has an inversion, which with time reversal keeps every level twofold, so no band's spins are split.", "Coordinates of k are in the reciprocal axes of the conventional cell.", "The remaining notes are on the crystal's structure and ground state.", "In a wide-gap oxide of Ti, V, Nb, Ta, Mo or W, the gap in r²SCAN is typically 0 to 15% below the measured edge of absorption, by our tests."], "values": {"r²SCAN_gap_without_the_coupling_eV": 3.03, "r²SCAN_gap_with_the_coupling_eV": 2.93, "valence_top_at": "near k = (0.21, 0, −0.17)", "conduction_bottom_at": "Γ", "valence_spin_splitting_meV": 0, "valence_spin_splitting_coefficient_α_eV_Å": 0, "conduction_spin_splitting_meV": 0, "conduction_spin_splitting_coefficient_α_eV_Å": 0}, "measured": ["Measured on TaSbO4 (Pna21): band gap 3.7 eV (powder, diffuse reflectance).", "Measured on SbTaO4 (phase not stated): band gap 3.7 eV (powder)."], "structure": {"cell": {"a": 5.707, "b": 7.686, "c": 7.833, "alpha": 103.25, "beta": 90.13, "gamma": 95.99}, "sites": [["Ta", "2i", 0.2274, 0.3414, 0.1964], ["Ta", "2i", 0.2268, 0.328, 0.6893], ["Sb", "2i", 0.187, 0.8866, 0.1288], ["Sb", "2i", 0.2949, 0.8542, 0.6269], ["O", "2i", 0.0281, 0.9048, 0.818], ["O", "2i", 0.0696, 0.8396, 0.3566], ["O", "2i", 0.0444, 0.533, 0.7702], ["O", "2i", 0.1775, 0.2763, 0.945], ["O", "2i", 0.2365, 0.354, 0.4595], ["O", "2i", 0.3986, 0.1095, 0.6427], ["O", "2i", 0.4259, 0.1324, 0.193], ["O", "2i", 0.4745, 0.5239, 0.217]], "relaxed_in": "r²SCAN", "starting_structure": "a guess, made by putting other elements into another crystal's structure, and relaxing or resizing it with learned potentials"}, "ground_state": {"method": "r²SCAN", "program": "dft", "energy_above_hull_meV_per_atom": 46, "magnetic_order": "none"}, "notes_on_the_results": {"notes": ["Without the coupling, neither edge is a threefold level that lies clear of the other bands, so no split-off energy is given.", "The remaining notes are on the crystal's structure and ground state.", "The crystal lies 46 meV per atom above another structure of this formula, one from the Materials Project in space group Pnna."]}, "run_times": {"this_property": ["r²SCAN+SOC single point with band energies (24 atoms, 36 k-points, with a search for the band edges over many further k-points): 32 s on 16 vCPUs (Intel Xeon)."]}}